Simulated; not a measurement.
{"formula": "NiCu4Al5", "space_group": "C2/m", "property": "orbital make-up of the electronic states", "method": {"name": "r²SCAN, with Löwdin's projections of the states", "program": "our DFT code", "known_error": "In our tests on 61 crystals, our DFT code and VASP agreed within 0.05 eV on a centre and 1 point on a share nine times in ten, but another choice of orbitals often changes a share by 10 to 60% of itself, and typically moves a centre by 0.1 eV, or by 0.3 for an early metal's d and 0.7 for a metal's p."}, "notes": ["Our DFT code projects the states on free atoms' orbitals, made orthogonal by Löwdin's method, and our own script averages over energy, so counts and shares are approximate.", "A shell's centre is the mean energy of the middle 80% of its filled states, over all its element's atoms, and its marks are the means around their 10% and 90% points. Its count includes its share of the bonds, so a formally empty shell has one too.", "Energies are from the Fermi level, and states are counted down to −12 eV, or −17 for Al 3p. A shell may have gaps between its marks, so its centre is a mean and needn't be a level. Weight in a distant band can pull a mark far out, and the centre too.", "Densities of states are of both spins, and are converged to about 5%, except beside narrow peaks and in dips. Those at the Fermi level are averaged over about 0.1 eV, so beside a steep edge they take in its tail.", "The rest of the states lies in shells that aren't named, such as most elements' outer s, or in no orbital, as between the atoms. Most metals' empty p shells aren't projected on, so their neighbours' counts and shares take in part of that weight."], "values": {"filled_shells": {"Ni 3d": {"electrons_per_atom": 9.0, "centre_eV": -2.28, "lower_mark_eV": -3.9, "upper_mark_eV": -1.2}, "Cu 3d": {"electrons_per_atom": 9.7, "centre_eV": -4.1, "lower_mark_eV": -5.3, "upper_mark_eV": -2.9}, "Al 3p": {"electrons_per_atom": 2.4, "centre_eV": -4.07, "lower_mark_eV": -8.2, "upper_mark_eV": -0.9}}, "states_at_the_fermi_level_per_eV_per_atom": 0.23, "mean_states_per_eV_per_atom_in_ranges_from_the_fermi_level": {"−1.5 to 0 eV": 0.35, "−0.3 to 0 eV": 0.26, "0 to 0.3 eV": 0.22, "0 to 1.5 eV": 0.21}, "shares_at_the_fermi_level_percent": {"Al 3p": 50, "Ni 3d": 14, "Cu 3d": 12, "the rest": 24}, "states_at_the_fermi_level_per_eV_per_atom_of_its_element": {"Ni 3d": 0.32, "Cu 3d": 0.073, "Al 3p": 0.24}}, "structure": {"cell": {"a": 11.902, "b": 4.015, "c": 6.746, "beta": 123.59}, "sites": [["Ni", "2a", 0, 0, 0], ["Cu", "4i", 0.1129, 0, 0.4481], ["Cu", "4i", 0.2597, 0, 0.2784], ["Al", "2d", 0, 0.5, 0.5], ["Al", "4i", 0.1482, 0, 0.8511], ["Al", "4i", 0.3816, 0, 0.7765]], "relaxed_in": "r²SCAN", "starting_structure": "a calculated one, made by putting other elements into a structure from the Materials Project or the Crystallography Open Database and relaxing it with the learned potential PET-OMat"}, "ground_state": {"method": "r²SCAN", "program": "our DFT code", "energy_above_hull_meV_per_atom": 31, "magnetic_order": "none"}, "notes_on_the_results": {"notes": ["Within 1.5 eV of the Fermi level the density of states, per eV and atom and averaged over about 0.1 eV, is highest (0.55) at the lower end of that range. Within 1.5 eV of the Fermi level it is lowest (0.19) at +1.05 eV."]}, "run_times": {"this_property": ["Our DFT code, r²SCAN single point with density of states (10 atoms, 10×10×10 k-mesh, 19×19×19 k-mesh for the density of states): 90 s on 16 vCPUs (AMD EPYC)."]}}